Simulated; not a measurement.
{"formula": "Tl2PbCu(NO2)6", "space_group": "Fmmm", "property": "surface energy and band edges", "of": {"face": "(0 1 0)", "termination": "half a plane of Tl2O4, with N at 0.62 Å beneath it as cut"}, "method": {"name": "r²SCAN on a slab, with HSE06 for the band edges that are marked so", "program": "dft", "known_error": "Magnets with a gap are untested, and on ten faces of other crystals ionisation energies were on average 0.8 eV too low in r²SCAN and 0.4 eV off in HSE06, and up to 1.7 and 1.1 too low."}, "notes": ["The slab was started in the crystal's magnetic order, and no other was tried at the face.", "The band edges are the crystal's own, and leave out the face's states in the gap.", "The moments are sizes, for each element's outermost atoms, however deep those lie. Each is within a sphere whose radius is about 0.4 of its atom's shortest bond, so a change in that bond at the face changes the value by that alone.", "The cut leaves half of one plane on each side, and a face that ends in a whole plane can have very different values.", "The cut breaks 20.6 Tl–O (3.07 to 3.18 Å) and 6.9 Pb–O (2.80 Å) bonds per nm², for the two new faces together.", "The slab's atoms weren't shaken in DFT, so any distortion that orders the orbitals at the face may have been missed. In our tests with a U on six faces whose ions have a choice of orbitals, shaking lowered two surface energies, by 12 and 23%.", "The slab is bare and stoichiometric. A learned potential (PET-OMat) chose its cut and starting positions, from which r²SCAN relaxed it, with its middle held. A reconstruction may have been missed.", "The remaining notes are on the crystal's structure and ground state.", "r²SCAN can choose the wrong magnetic order, or give one to a crystal that really has none."], "caution": "Some of these results are doubtful; see the notes after them.", "values": {"surface_energy_J_per_m2": null, "ionisation_energy_eV": 5.39, "electron_affinity_eV": 4.96, "ionisation_energy_hse06_eV": 6.51, "electron_affinity_hse06_eV": 4.32, "gap_at_face_eV": 0.14, "filled_surface_states_above_valence_top_eV": 0.19, "empty_surface_states_below_conduction_bottom_eV": 0.1, "tensile_surface_stress_averaged_over_directions_N_per_m": 0.0, "outer_atoms_move_out_from_slab_middle_A": {"Tl": -0.34, "O": -0.05}, "moment_within_spheres_of_topmost_atoms_μB": {"Cu": 0.52}, "their_moment_within_spheres_in_the_crystal_μB": {"Cu": 0.54}}, "structure": {"cell": {"a": 10.504, "b": 10.538, "c": 11.065}, "sites": [["Tl", "8f", 0.25, 0.25, 0.25], ["Pb", "4a", 0, 0, 0], ["Cu", "4b", 0, 0, 0.5], ["N", "8g", 0.3063, 0, 0], ["N", "8h", 0, 0.3061, 0], ["N", "8i", 0, 0, 0.2898], ["O", "16m", 0, 0.1009, 0.2302], ["O", "16n", 0.2457, 0, 0.0964], ["O", "16o", 0.1015, 0.2457, 0]], "relaxed_in": "r²SCAN", "starting_structure": "a measured one from the Crystallography Open Database", "slab": {"atoms": 66, "thickness_A": 15.8, "surface_cell": {"a": 7.63, "b": 7.63, "gamma": 93.0}}}, "ground_state": {"method": "r²SCAN", "program": "dft", "energy_above_hull_meV_per_atom": 130, "magnetic_order": "ferromagnetic", "kind_of_order_is_decided_in_this_method": false}, "notes_on_the_results": {"notes": ["Relaxed in a learned potential, the crystal would itself distort in this face's cell. That may have lowered the surface energy by up to 0.10 J/m², so it isn't given as a value. The slab's free planes may have distorted too, so its other values are less sure.", "The values leave out spin–orbit coupling, which takes the crystal's gap from 0.43 to 0.41 eV, and can move both band edges.", "The remaining notes are on the crystal's structure and ground state.", "The crystal's relaxation began in space group Fm-3 with 22 atoms in the primitive cell, and didn't keep that symmetry.", "The magnetic order is undecided, since the lowest states are too close to rank with confidence. The spins lie 7.4 Å or more apart and hardly couple, so they would be paramagnetic at all but the lowest temperatures.", "Without a U, the gap in r²SCAN of a compound with moments on an open d shell can be several times too narrow."]}, "run_times": {"this_property": ["The learned potential PET-OMat, first guess at the structure, which DFT may not use (22 atoms): 11 s on 4 vCPUs (AMD EPYC).", "The learned potential PET-OMat, screening and relaxations of candidate slabs, 4 runs: from 6.3 min (at most 200 atoms, 2 faces) to 14 min (at most 96 atoms, 10 faces) on 16 vCPUs, summing to 38 min.", "r²SCAN single point, 19 runs (spin-polarised): from 14 s (22 atoms, 112 k-points) to 8.7 min (132 atoms, 40 k-points, cell with vacuum) on 16 vCPUs (AMD EPYC), summing to 42 min.", "r²SCAN relaxation in a fixed cell, 10 runs (spin-polarised, cell with vacuum): from 54 s (44 atoms, 9 k-points, 8 steps) to 6.9 min (66 atoms, 25 k-points, 8 steps) on 16 vCPUs (AMD EPYC), summing to 28 min.", "r²SCAN single point with band energies, 4 runs (spin-polarised): from 10 s (22 atoms, 4×4×4 k-mesh, bands at 1 k-point) to 7.8 min (66 atoms, 64 k-points, bands at 20 k-points, cell with vacuum) on 16 vCPUs (AMD EPYC), summing to 11 min.", "r²SCAN single point with band energies (22 atoms, 3×3×3 k-mesh, bands at 1 k-point, spin-polarised): 16 s on 4 vCPUs (AMD EPYC).", "HSE06 single point with band energies (22 atoms, 3×3×3 k-mesh, bands at 6 k-points, spin-polarised): 80 s on 16 vCPUs (AMD EPYC).", "HSE06 single point, 3 runs (44 atoms, 9 k-points, spin-polarised, cell with vacuum): 3.3 to 3.6 min each on 16 vCPUs (AMD EPYC), summing to 10 min.", "Together these used 35 vCPU-hours.", "These runs were for 4 cuts of its faces together."]}}